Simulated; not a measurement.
{"material": "amorphous SiO₂/largely crystalline HfO₂ with an oxide layer of 50% Nb and 50% W", "family": "dipole layers between amorphous silica and largely crystalline hafnia", "design": {"dopant": "W", "codopant": "Nb", "share": 50}, "added_cations_1e14_per_cm2": {"Nb": 3.63, "W": 3.63}, "method": "Learned potentials made this structure. NEP89 quenched the two films, and PET-MAD relaxed them, and then, with every mass set to 25 u, melted the middle of the stack at 5000 K, held it at 3200 K for 4.5 ps, cooled it to 1400 K in 9 ps and then to 100 K, and relaxed it. r²SCAN at 500 eV (PAW, Γ point, dipole correction) then relaxed it for up to 12 steps, towards 0.12 eV/Å. Atoms tagged 0 stayed where the potentials put them, and those tagged 2 moved as one body. The undoped stacks' and crystalline oxides' values were calculated beforehand in the DFT code, with the same PAW files. A threshold shift is the vacuum step of a blank, which is the same stack with a layer of HfO₂, less this stack's.", "check_against_measurements": "This method missed its check: for six elements, differences between mean shifts were 0.32 V off, where 0.25 was allowed and predicting no change gives 0.44. That supports a large change's direction, and not its size. The other quantities are unchecked. No measured shift was compared for Nb. No measured shift was compared for W.", "limits": "There is no silicon channel, gate metal or fixed charge, and the layer was put at the interface by hand. The potentials have no explicit long-range electrostatics. PET-MAD's energies favour large dipoles more than r²SCAN's do, so it probably exaggerates differences between layers. The slab's free faces can set its gap. The melt's height is fixed by an assumed volume for each oxide, which the added thickness mostly repeats.", "note": "This is one small glass. Its step scatters from glass to glass by 0.6 to 1.2 V, depending on the layer, so only the mean of many is a prediction. A state's shares are as the DFT code divides it among the atoms, and another division would give other shares.", "zero_of_the_shifts": "The blank only adds HfO₂ to HfO₂, which should shift nothing, yet its vacuum step lies 0.26 ± 0.05 V from that of the stack with no layer, for an unknown cause. So the zero of these shifts is unsure by about that much, and those from the blank were mostly more negative than the measured ones. This layer's mean shift is negative from the blank and positive from the stack with no layer, so the calculation doesn't show which way it moves a threshold.", "threshold_shift_of_all_cells_V": {"mean": -0.251, "standard_error": 0.067, "cells": 125, "mean_from_the_stack_with_no_layer": 0.015}, "r2SCAN": {"vacuum_step_hafnia_less_silica_eV": -1.436, "slab_gap_eV": 2.669, "highest_filled_state_shares": {"Si": 0.0, "O": 0.95, "Hf": 0.02, "Nb": 0.02, "W": 0.02}, "lowest_empty_state_shares": {"Si": 0.01, "O": 0.37, "Hf": 0.04, "Nb": 0.01, "W": 0.57}, "threshold_shift_V": -0.706, "largest_force_left_eV_per_angstrom": 0.073, "dopants": {"Nb": {"effective_coordination_number": 4.76, "oxygen_bond_angstrom": 1.921, "share_of_its_oxygens_on_Si": 0.47, "share_of_its_oxygens_on_Hf": 0.37}, "W": {"effective_coordination_number": 5.06, "oxygen_bond_angstrom": 1.869, "share_of_its_oxygens_on_Si": 0.23, "share_of_its_oxygens_on_Hf": 0.68}}, "Si_O_Si_bridges": 41, "oxygens_on_one_Si": 14, "O_O_bonds": 0}, "structure_from_the_learned_potentials": {"cell_angstrom": [10.5, 10.5, 30.0], "elements": "Si Si O O O Si O Si Si O O Si O O Si O O O O O O Si O O Si Si Si Si O O O Si O O O O Si O Si O O O O O Si O O O Si O O Si O Si O O Si O O O Si O Si O O O O O Si O Si O Hf O Hf O O O O O O O O O Hf Hf Hf Hf O O O O O O O Hf Hf Hf O O O O O Hf Hf O O O O Hf O Hf O O O Hf O Hf Hf O Hf O O Hf O O O O Hf Hf Hf O Hf O O O O O Hf O Hf O O O O O O O O O O O Nb O Nb O O W Nb O O O W W W O O O O O O O O Nb", "tags": "110100111011100001001011010000100110001000000011011111000101111100111011111111111121212121222112112221222221222212122122121212212121112121111222111111111111111111111111111111", "positions_angstrom": [[1.103, 5.316, 10.988], [5.696, 7.5, 9.457], [6.332, 1.3, 5.101], [3.064, 4.036, 14.006], [5.314, 8.679, 8.309], [4.929, 1.329, 5.955], [9.963, 0.385, 9.581], [8.736, 3.964, 10.431], [3.501, 10.139, 14.489], [9.841, 3.925, 6.828], [7.472, 4.152, 11.464], [7.87, 7.686, 14.793], [1.416, 1.368, 10.811], [1.359, 10.039, 5.348], [8.41, 9.022, 7.295], [3.289, 8.158, 5.528], [5.456, 6.79, 6.324], [10.01, 4.992, 10.697], [3.045, 9.826, 7.541], [9.927, 9.384, 6.866], [4.445, 6.539, 9.904], [8.284, 3.799, 7.29], [6.043, 10.032, 12.808], [6.99, 0.555, 15.115], [10.483, 0.13, 5.993], [0.881, 8.292, 11.63], [7.74, 1.018, 5.876], [6.879, 6.454, 7.019], [4.402, 2.863, 6.035], [0.426, 1.409, 6.863], [7.633, 6.267, 15.603], [3.821, 6.833, 6.307], [3.861, 0.31, 5.265], [6.444, 2.127, 12.956], [5.378, 3.449, 16.315], [8.003, 7.577, 6.69], [0.567, 2.962, 7.254], [3.082, 6.84, 7.786], [0.105, 1.815, 9.992], [7.867, 2.301, 6.862], [8.279, 9.181, 8.887], [9.19, 0.723, 5.122], [6.716, 6.516, 8.638], [3.444, 5.372, 5.681], [4.472, 10.071, 8.314], [1.948, 3.514, 6.68], [5.084, 1.009, 17.203], [4.171, 0.074, 9.85], [2.856, 9.693, 5.911], [1.197, 6.718, 11.824], [9.395, 2.522, 10.802], [3.356, 5.789, 8.95], [6.25, 8.136, 10.85], [6.046, 0.816, 13.815], [8.104, 3.951, 8.882], [0.556, 2.949, 8.873], [3.469, 4.04, 6.63], [1.993, 9.18, 10.866], [7.447, 10.14, 6.657], [10.248, 0.596, 15.023], [6.35, 3.711, 12.568], [3.463, 1.981, 12.147], [3.328, 3.579, 12.484], [2.025, 4.164, 11.678], [3.98, 4.497, 8.135], [5.157, 0.792, 7.489], [1.91, 5.536, 9.595], [8.172, 9.826, 11.423], [6.973, 8.939, 12.068], [7.414, 4.981, 6.594], [9.162, 9.603, 10.153], [10.092, 8.384, 10.654], [7.596, 7.159, 20.627], [9.379, 8.231, 14.951], [9.638, 9.542, 18.793], [4.56, 0.881, 14.479], [9.245, 0.148, 20.485], [8.208, 7.968, 18.762], [9.45, 7.758, 21.241], [3.658, 10.092, 20.119], [7.644, 5.222, 20.67], [9.485, 2.648, 21.27], [2.462, 9.563, 24.89], [5.624, 8.823, 17.822], [2.459, 2.879, 23.365], [0.823, 1.285, 16.705], [5.959, 8.128, 23.37], [0.518, 6.579, 20.573], [4.21, 6.724, 22.884], [6.093, 2.773, 21.236], [9.461, 9.559, 24.895], [7.709, 9.246, 23.078], [2.459, 1.503, 24.837], [0.938, 3.255, 19.577], [2.573, 2.29, 21.179], [4.212, 0.213, 24.462], [2.866, 3.843, 19.85], [3.287, 7.619, 16.626], [2.46, 6.753, 24.84], [0.71, 9.246, 23.074], [0.713, 6.725, 22.883], [7.909, 0.042, 17.901], [0.71, 3.996, 23.072], [5.96, 2.88, 23.365], [7.711, 0.212, 24.463], [2.458, 4.311, 24.891], [7.708, 6.726, 22.884], [10.199, 1.476, 18.437], [4.209, 1.475, 22.881], [7.71, 5.463, 24.463], [0.712, 1.474, 22.879], [9.46, 2.878, 23.364], [10.046, 5.361, 19.358], [5.961, 4.307, 24.894], [5.837, 7.882, 21.302], [4.21, 5.463, 24.465], [7.711, 1.474, 22.88], [4.199, 6.759, 20.668], [0.711, 5.462, 24.462], [9.46, 6.75, 24.837], [0.548, 1.553, 20.648], [4.21, 3.997, 23.077], [2.248, 5.512, 20.711], [9.46, 8.129, 23.369], [3.384, 7.35, 18.859], [4.213, 9.249, 23.073], [9.46, 1.498, 24.833], [0.68, 7.981, 19.144], [2.461, 8.129, 23.368], [4.625, 1.223, 20.805], [0.711, 0.213, 24.461], [2.471, 7.989, 21.151], [6.385, 4.293, 19.593], [0.083, 9.79, 17.025], [5.959, 9.557, 24.899], [7.088, 5.056, 17.673], [9.461, 4.309, 24.892], [1.518, 8.132, 15.581], [7.786, 1.502, 20.725], [6.269, 0.24, 20.578], [9.768, 3.569, 18.475], [5.961, 1.497, 24.832], [7.711, 3.997, 23.075], [5.957, 6.748, 24.84], [5.949, 6.538, 19.241], [2.359, 5.889, 16.193], [7.426, 7.867, 13.246], [2.616, 2.441, 15.878], [4.561, 2.522, 19.226], [6.631, 4.465, 14.006], [2.066, 0.054, 15.147], [7.858, 2.874, 19.138], [2.936, 0.328, 11.28], [2.659, 9.327, 17.662], [6.5, 10.283, 16.841], [8.134, 3.224, 16.065], [0.381, 3.364, 16.743], [6.871, 4.349, 15.868], [6.533, 7.155, 17.466], [0.592, 9.022, 13.101], [7.06, 8.546, 15.919], [4.119, 8.86, 15.255], [0.369, 9.344, 14.941], [3.786, 2.378, 17.28], [2.407, 9.012, 19.397], [2.488, 1.404, 18.081], [3.252, 4.051, 17.868], [0.368, 4.862, 14.348], [1.082, 10.252, 19.825], [5.081, 6.53, 16.544], [4.604, 4.822, 20.464], [3.25, 9.887, 12.899], [4.846, 4.108, 12.076], [1.685, 4.394, 15.342]]}, "structure_after_r2SCAN": {"cell_angstrom": [10.5, 10.5, 30.0], "elements": "Si Si O O O Si O Si Si O O Si O O Si O O O O O O Si O O Si Si Si Si O O O Si O O O O Si O Si O O O O O Si O O O Si O O Si O Si O O Si O O O Si O Si O O O O O Si O Si O Hf O Hf O O O O O O O O O Hf Hf Hf Hf O O O O O O O Hf Hf Hf O O O O O Hf Hf O O O O Hf O Hf O O O Hf O Hf Hf O Hf O O Hf O O O O Hf Hf Hf O Hf O O O O O Hf O Hf O O O O O O O O O O O Nb O Nb O O W Nb O O O W W W O O O O O O O O Nb", "tags": "110100111011100001001011010000100110001000000011011111000101111100111011111111111121212121222112112221222221222212122122121212212121112121111222111111111111111111111111111111", "positions_angstrom": [[1.09, 5.34, 10.929], [5.7, 7.508, 9.444], [6.332, 1.3, 5.101], [3.188, 4.164, 13.847], [5.314, 8.679, 8.309], [4.929, 1.329, 5.955], [9.898, 0.485, 9.474], [8.755, 4.008, 10.399], [3.703, 10.175, 14.332], [9.841, 3.925, 6.828], [7.471, 4.267, 11.365], [8.144, 7.67, 14.545], [1.364, 1.286, 10.806], [1.359, 10.039, 5.348], [8.41, 9.022, 7.295], [3.289, 8.158, 5.528], [5.456, 6.79, 6.324], [9.999, 5.066, 10.626], [3.045, 9.826, 7.541], [9.927, 9.384, 6.866], [4.451, 6.553, 9.902], [8.284, 3.799, 7.29], [6.132, 10.15, 12.645], [7.117, 0.567, 14.93], [10.483, 0.13, 5.993], [1.001, 8.321, 11.438], [7.74, 1.018, 5.876], [6.879, 6.454, 7.019], [4.402, 2.863, 6.035], [0.426, 1.409, 6.863], [7.89, 6.235, 15.3], [3.821, 6.833, 6.307], [3.861, 0.31, 5.265], [6.483, 2.279, 12.859], [5.526, 3.341, 15.998], [8.003, 7.577, 6.69], [0.567, 2.962, 7.254], [3.082, 6.84, 7.786], [0.093, 1.845, 9.998], [7.867, 2.301, 6.862], [8.279, 9.181, 8.887], [9.19, 0.723, 5.122], [6.716, 6.516, 8.638], [3.444, 5.372, 5.681], [4.472, 10.071, 8.314], [1.948, 3.514, 6.68], [5.239, 0.884, 16.969], [4.235, 0.156, 9.82], [2.856, 9.693, 5.911], [1.223, 6.751, 11.737], [9.428, 2.593, 10.838], [3.374, 5.794, 8.945], [6.278, 8.187, 10.797], [6.16, 0.916, 13.666], [8.104, 3.951, 8.882], [0.556, 2.949, 8.873], [3.469, 4.04, 6.63], [2.177, 9.124, 10.689], [7.447, 10.14, 6.657], [10.455, 0.57, 14.749], [6.28, 3.822, 12.363], [3.427, 1.996, 12.095], [3.313, 3.604, 12.342], [1.948, 4.14, 11.615], [3.98, 4.497, 8.135], [5.157, 0.792, 7.489], [1.921, 5.53, 9.555], [8.288, 9.866, 11.372], [7.046, 9.014, 11.96], [7.414, 4.981, 6.594], [9.224, 9.655, 10.074], [10.22, 8.457, 10.467], [7.873, 6.954, 20.244], [9.68, 8.105, 14.652], [9.866, 9.42, 18.488], [4.668, 0.994, 14.329], [9.507, 0.008, 20.184], [8.442, 7.806, 18.37], [9.702, 7.679, 20.822], [3.881, 10.043, 19.742], [7.866, 5.024, 20.252], [9.725, 2.565, 20.804], [2.738, 9.455, 24.468], [5.824, 8.673, 17.509], [2.736, 2.771, 22.943], [0.985, 1.292, 16.394], [6.236, 8.02, 22.949], [0.813, 6.533, 20.21], [4.486, 6.616, 22.463], [6.354, 2.662, 20.822], [9.738, 9.451, 24.473], [7.986, 9.138, 22.656], [2.736, 1.394, 24.415], [1.193, 3.195, 19.239], [2.851, 2.208, 20.778], [4.488, 0.105, 24.04], [3.103, 3.782, 19.462], [3.625, 7.578, 16.31], [2.737, 6.645, 24.418], [0.987, 9.138, 22.653], [0.989, 6.617, 22.462], [8.091, -0.053, 17.715], [0.986, 3.888, 22.65], [6.236, 2.771, 22.943], [7.988, 0.104, 24.041], [2.734, 4.203, 24.47], [7.985, 6.618, 22.462], [10.421, 1.393, 18.17], [4.485, 1.367, 22.459], [7.987, 5.354, 24.042], [0.989, 1.366, 22.457], [9.737, 2.77, 22.943], [10.267, 5.325, 19.078], [6.238, 4.199, 24.472], [6.138, 7.757, 20.886], [4.486, 5.355, 24.044], [7.988, 1.366, 22.458], [4.482, 6.658, 20.271], [0.987, 5.354, 24.041], [9.737, 6.641, 24.416], [0.821, 1.456, 20.246], [4.487, 3.889, 22.655], [2.524, 5.452, 20.312], [9.737, 8.02, 22.947], [3.649, 7.287, 18.481], [4.49, 9.141, 22.652], [9.737, 1.39, 24.412], [0.95, 7.882, 18.74], [2.738, 8.021, 22.946], [4.866, 1.168, 20.385], [0.988, 0.105, 24.039], [2.741, 7.91, 20.756], [6.574, 4.142, 19.165], [0.296, 9.7, 16.721], [6.236, 9.449, 24.477], [7.356, 4.93, 17.278], [9.737, 4.201, 24.47], [1.881, 8.137, 15.141], [8.031, 1.348, 20.287], [6.477, 0.14, 20.17], [9.955, 3.516, 18.288], [6.238, 1.389, 24.41], [7.987, 3.889, 22.653], [6.234, 6.64, 24.418], [6.195, 6.385, 18.854], [2.494, 5.956, 16.071], [7.539, 7.923, 13.082], [2.702, 2.454, 15.553], [4.805, 2.509, 18.807], [6.4, 4.75, 13.718], [2.268, 0.058, 14.998], [8.042, 2.73, 18.712], [2.963, 0.336, 11.204], [2.924, 9.278, 17.296], [6.675, 10.202, 16.622], [8.18, 3.255, 15.263], [0.462, 3.35, 16.502], [6.935, 4.376, 15.469], [6.844, 7.058, 17.125], [0.735, 9.149, 12.842], [7.414, 8.533, 15.715], [4.474, 8.954, 15.046], [0.612, 9.314, 14.707], [3.97, 2.313, 16.878], [2.661, 8.939, 19.017], [2.692, 1.346, 17.74], [3.408, 3.987, 17.475], [0.533, 4.965, 14.205], [1.309, 10.14, 19.461], [5.37, 6.428, 16.152], [4.848, 4.724, 20.103], [3.408, 9.881, 12.765], [4.79, 4.094, 11.768], [1.817, 4.458, 15.215]]}, "run_times": ["melt and quench of 2 cells with the learned potential PET-MAD, 64 runs (174 atoms): 2,181 to 5,642 s each on 4 vCPUs (AMD EPYC, Intel Xeon).", "r²SCAN relaxation, 128 runs (174 atoms): 111 to 949 s each on 16 vCPUs (AMD EPYC, Intel Xeon).", "HSE06 single point, 4 runs (174 atoms): 442 to 530 s each on 16 vCPUs (AMD EPYC)."]}